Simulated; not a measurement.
{"formula": "Rb2Cd2PuTe4", "space_group": "C2/m", "property": "band gap", "method": {"name": "HSE06, without phonons or spin–orbit coupling", "program": "dft", "known_error": "We have no test on such magnets, and in our tests on four magnetic dioxides of actinides HSE06 missed the measured gap by 0.3 eV on average."}, "notes": ["Whether the gap is direct is judged in the zone of the magnetic cell, which is twice as large as the crystal's primitive cell and folds its bands.", "HSE06 with spin–orbit coupling isn't set up here for magnets.", "Spin–orbit coupling, which is left out, splits a partly filled f shell, and may change this gap markedly.", "The remaining notes are on the crystal's structure and ground state.", "A partly filled 5f shell has several states in r²SCAN, and a calculation can end in one that is up to 0.1 eV per atom above the lowest, with another gap and another ranking of the magnetic orders. In our tests, r²SCAN's volumes for metals with moments on plutonium ran from 6% too small to 10% too large.", "The ground state's moments on plutonium are the spins alone, without the orbital moments that spin–orbit coupling brings. The real moments on plutonium, and their order, may be quite different, and in many such metals they vanish.", "DFT can miss strong correlation in the 5f bands of plutonium, so the real states at the Fermi level may be quite different.", "r²SCAN+rVV10 can give a metal moments that are too large, or that the real one lacks, and can choose the wrong order."], "caution": "The crystal's structure or ground state is in some doubt; see the notes after the results.", "values": {"band_gap_eV": 0.43, "gap_type": "indirect", "least_direct_gap_eV": 0.46, "band_gap_with_spin_orbit_eV": null}, "structure": {"cell": {"a": 16.835, "b": 4.669, "c": 8.651, "beta": 108.35}, "sites": [["Rb", "4i", 0.1276, 0, 0.5596], ["Cd", "4i", 0.3327, 0, 0.0166], ["Pu", "2a", 0, 0, 0], ["Te", "4i", 0.206, 0, 0.1895], ["Te", "4i", 0.4916, 0, 0.2507]], "relaxed_in": "r²SCAN+rVV10", "starting_structure": "a calculated one from the Alexandria database"}, "ground_state": {"method": "r²SCAN+rVV10", "program": "dft", "energy_above_hull_meV_per_atom": 54, "band_gap_eV": 0.0, "band_gap_with_spin_orbit_eV": 0.0, "magnetic_order": "antiferromagnetic", "kind_of_order_is_decided_in_this_method": false}, "notes_on_the_results": {"notes": ["The remaining notes are on the crystal's structure and ground state.", "The magnetic order is undecided, since the lowest states are too close to rank with confidence."]}, "run_times": {"this_property": ["HSE06 single point with band energies, 5 runs (18 atoms, 24 k-points, spin-polarised): from 30 min (bands at 5 k-points) to 51 min (bands at 6 k-points) on 32 vCPUs (Intel Xeon), summing to 3.1 h.", "PBEsol+U single point, 2 runs (18 atoms, 5 k-points, spin-polarised): 39 s to 2.6 min each on 4 vCPUs (Intel Xeon).", "PBEsol+U search for the lowest filling of the orbitals (18 atoms, 5 k-points, spin-polarised, light settings): 78 s on 4 vCPUs (Intel Xeon).", "Together these used 98 vCPU-hours."]}}